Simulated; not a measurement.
{"formula": "Zr5Pb3S", "space_group": "P6_3/mcm", "property": "dilute substitutional solute", "of": {"solute": "Al"}, "method": {"name": "r²SCAN supercell, relaxed in a fixed cell and corrected for its strain", "program": "dft", "known_error": "In pure non-magnetic metals, plain r²SCAN missed 22 measured heats of solution by 0.13 eV on average and up to 0.5, 32 changes of volume by 0.6 Å³ and up to 3.8, with transition metals' the worst, and 18 bindings with a vacancy by 0.07 eV and up to 0.2, and all three heats at saturation were 0.3 to 0.7 eV too high; no compound was checked."}, "notes": ["One atom of Al took the place of one of Pb or S or Zr in a supercell of 54 atoms that repeats every 10.6 Å, and the atoms were relaxed in the fixed cell. Each of four unlike sites was calculated.", "An element's sites are numbered in the order in which the structure lists them.", "The values leave out spin–orbit coupling."], "structure": {"cell": {"a": 8.649, "c": 6.06}, "sites": [["Zr", "4d", "1/3", "2/3", 0], ["Zr", "6g", 0.2492, 0, 0.25], ["Pb", "6g", 0.6011, 0, 0.25], ["S", "2b", 0, 0, 0]], "relaxed_in": "r²SCAN", "starting_structure": "a calculated one from the Open Quantum Materials Database"}, "values": {"replaces": "Pb", "heat_of_solution_from_its_element_eV": -1.3, "chemical_potential_of_the_replaced_atom_for_that_heat_from_its_element_eV": -1.05, "heat_of_solution_at_saturation_eV": -0.13, "change_of_volume_Å3_per_solute_atom": -6.2}, "ground_state": {"method": "r²SCAN", "program": "dft", "energy_above_hull_meV_per_atom": 0, "magnetic_order": "none"}, "notes_on_the_results": {"notes": ["Its heat of solution on Pb is −1.30 eV, counted from fcc Al (space group Fm-3m), so dissolving it gives off heat. That is for the growth of the host that favours the solute most, with a chemical potential, counted from the element at 0 K, of −1.05 eV for Pb, in equilibrium with elemental Zr and solid Zr₉S₂ from the Materials Project. The heat would be −0.60 eV on S, 1.20 eV on Zr1 and 1.84 eV on Zr2, in the growth that favours each. So those differences needn't be site preferences. The Al prefers the site of Pb to that of S by 0.84 eV where the host is grown poorest in Pb, the site of Pb to that of S by 0.65 eV where it is poorest in S, and the site of Pb to that of S by 0.66 eV where it is poorest in Zr. At saturation the heat on Pb is −0.13 eV, with chemical potentials, counted from the elements at 0 K, of −0.75 eV for Al and −0.63 eV for Pb, in equilibrium with solid ZrS (structure by analogy) and solid Zr₄Al₃ from the Materials Project. That heat depends on how stable solid ZrS really is, for which only a predicted structure was used. With little or no cost even then, it may dissolve far beyond the dilute limit, or form a compound that isn't listed.", "With the Al on Pb, relaxing moves the nearest atoms: 9 Zr by 0.08 Å inwards on average; 2 Pb by 0.04 Å inwards. The Al ends 0.03 Å off the site, and as nearest neighbours has 9 Zr at 2.93 to 3.23 Å and 2 Pb at 3.45 Å. By the cell's stress and the host's bulk modulus, each atom of Al would shrink the crystal by 6.2 Å³, or 28% of a mean atom's volume. This state has no moments, and no run started with one on the solute.", "On S the Al would change the volume by +3.9 Å³, and has 6 Zr at 2.73 Å and 2 S at 2.87 Å. On Zr1 it would change the volume by −1.1 Å³, and has 2 Zr at 2.92 Å and 6 Pb at 3.05 Å. On Zr2 it would change the volume by +2.0 Å³, ends 0.83 Å off the site, and has 1 S at 2.60 Å and 4 Pb at 2.75 to 3.07 Å.", "No site between the atoms was calculated. Each cell was relaxed again after the Al had been pushed 0.3 Å off its place, so that no symmetry could hold it. That gained no more than 0.02 eV. A lower form may still have been missed. Zero-point motion and the entropy of vibrations are left out."]}, "run_times": {"this_property": ["Choice of a supercell: 2 s on 16 vCPUs (Intel Xeon).", "r²SCAN single point, 11 runs: from 14 s (18 atoms, 384 k-points) to 3.9 min (54 atoms, 128 k-points) on 16 vCPUs, summing to 15 min.", "r²SCAN relaxation in a fixed cell, 12 runs (54 atoms, 3×3×3 k-mesh): from 16 s to 1.8 min (both of those: 4 steps) on 16 vCPUs, summing to 13 min.", "Together these used 7.6 vCPU-hours.", "Its runs, timed or not, include those on the perfect crystal, but not any shared ones behind its elements' energies and its competing phases."]}}